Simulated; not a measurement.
{"formula": "BaIr2Si2", "space_group": "P2_1/c", "property": "plasma frequency and Fermi velocity", "method": {"name": "r²SCAN", "program": "The DFT code and BoltzTraP2 26.3.1", "known_error": "In our tests on 28 metals, its plasma frequencies missed the measured ones by 13% in the median and were mostly too high, most of all in the magnets Fe and FeSn, at 1.7 and 2.6 times the measured."}, "notes": ["BoltzTraP2 interpolated the bands from 392 irreducible k-points. The sums over the Fermi surface are at 300 K, without spin–orbit coupling. The plasma frequency is Drude's, unscreened. All electrons are taken to have one mean free path λ, which isn't calculated. Correlations that make electrons heavier are left out."], "values": {"plasma_frequency_eV": 2.34, "rms_fermi_velocity_1e5_m_per_s": 3.76, "resistivity_times_mean_free_path_1e-16_ohm_m2": 35.7, "lowest_plasma_frequency_eV": 1.53, "highest_plasma_frequency_eV": 3.15, "resistivity_times_mean_free_path_along_best_axis_1e-16_ohm_m2": 20.4, "resistivity_times_mean_free_path_along_worst_axis_1e-16_ohm_m2": 72.5}, "structure": {"cell": {"a": 7.922, "b": 6.726, "c": 7.725, "beta": 91.83}, "sites": [["Ba", "4e", 0.2345, 0.1175, 0.497], ["Ir", "4e", 0.1377, 0.6671, 0.6705], ["Ir", "4e", 0.3788, 0.6046, 0.3858], ["Si", "4e", 0.0736, 0.5801, 0.3718], ["Si", "4e", 0.4366, 0.6489, 0.6864]], "relaxed_in": "r²SCAN", "starting_structure": "a calculated one from the Materials Project"}, "ground_state": {"method": "r²SCAN", "program": "dft", "energy_above_hull_meV_per_atom": 0, "magnetic_order": "none"}, "notes_on_the_results": {"notes": ["The plasma frequency is 3.15 eV along b, 2.05 at 21° from a and 1.53 at 21° from the normal to the ab plane, with a root mean square of 2.34.", "The resistivity times λ is 20.4 × 10⁻¹⁶ Ω m² along b, 46.8 at 27° from a and 72.5 at 27° from the normal to the ab plane, with a harmonic mean of 35.7."]}, "run_times": {"this_property": ["r²SCAN single point with band energies, 5 runs (20 atoms, 120 k-points): from 12 s (bands at 56 k-points) to 47 s (bands at 392 k-points) on 16 vCPUs (AMD EPYC), summing to 2.5 min.", "BoltzTraP2, band interpolation and Boltzmann transport, 3 runs (20 atoms, 5 bands): from 2 s (56 irreducible k-points) to 3 s (392 irreducible k-points) on 4 vCPUs (AMD EPYC), summing to 7 s.", "Together these used 40 vCPU-minutes."]}}